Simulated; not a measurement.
{"formula": "La3YO6", "space_group": "Ia-3", "property": "point defect", "of": {"defect": "F on O's site"}, "method": {"name": "r²SCAN supercell at one k-point, searched from several starting structures in PBEsol, corrected for its size, and set against HSE06's band edges, with the energies of the states that are stable or nearly so from a larger supercell of 160 atoms", "program": "VASP 6.6.1, with our DFT code for the band edges and the permittivity, and pydefect 0.10.1 for the correction", "known_error": "Twenty donors' levels were 0.15 eV from measured ones on average, but the seven deeper than 0.1 eV were 0.4 off and the worst 1.4; formation energies were 0.5 eV off for Schottky and Frenkel pairs, nearly all in halides, and a like calculation of neutral oxygen vacancies was 0.8 eV off; those tests had no larger supercell."}, "notes": ["The remaining notes are on the crystal's structure and ground state.", "The gap in r²SCAN is typically 20 to 30% too narrow, by our tests."], "caution": "Some of these results are doubtful; see the notes after them.", "values": {"host_band_gap_eV": 4.52, "stable_charges": [1, 0], "further_charges_may_be_stable": true, "transition_levels": [{"charges": "+1/0", "above_valence_band_eV": null, "below_conduction_band_eV": null}], "formation_energy_with_fermi_level_at_valence_band_top_eV": {"+1": -3.77, "0": null}, "formation_energy_with_fermi_level_in_mid_gap_eV": -1.51, "growth_for_these_energies": {"favours_the_defect": "most", "chemical_potentials_from_elements_at_0_K_eV": {"F": -6.34, "O": -6.14}, "in_equilibrium_with": ["the phases into which the crystal would decompose, in its place", "elemental La", "solid La₂O₃ from the Materials Project", "solid LaOF from the Materials Project"]}}, "structure": {"cell": {"a": 11.192}, "sites": [["La", "24d", 0.2815, 0, 0.25], ["Y", "8a", 0, 0, 0], ["O", "48e", 0.0954, 0.1343, 0.6266]], "relaxed_in": "r²SCAN", "starting_structure": "an ordered model of a disordered alloy, made by putting other elements into a structure from the Materials Project or the Crystallography Open Database and relaxing it with the learned potential PET-OMat"}, "ground_state": {"method": "r²SCAN", "program": "our DFT code", "energy_above_hull_meV_per_atom": 23, "magnetic_order": "none"}, "notes_on_the_results": {"notes": ["Charges from +1 to −1 were calculated, in a supercell of 80 atoms whose images lie 11.2 Å apart. There, at one mean-value k-point, away from Γ, VASP relaxed 15 defect structures with PBEsol, and then, with r²SCAN, the best at each charge that the defect held. A relaxation stops, often at its first step in the second functional, once it is predicted to gain under 4 meV more in the first or 8 meV in the second, and that gain is counted. One that runs out of steps may have up to 50 meV left. The size correction (after Kumagai and Oba) uses a static permittivity of 16.4.", "Aligned by the mean electrostatic potential, HSE06's valence-band top lies 0.69 eV below r²SCAN's, and its conduction-band bottom 0.33 eV above r²SCAN's, whose gap is 3.50 eV with the supercell's settings. Unless it is said below, a deep level stays put while those edges move, so its depth changes by that edge's shift.", "With r²SCAN, VASP also relaxed the states that are stable or nearly so in a larger supercell, of 160 atoms whose images lie 15.8 Å apart, and corrected them likewise. That changed their energies by 0.00 eV at +1. The results include those changes, while the structures and any other state's energy are the first cell's. Counting from the valence-band top, the first cell alone gave (+1/0) not settled.", "The level (+1/0) isn't settled: at a charge of 0, the search for a trapped electron found only one that has at most a quarter of its orbital on any one atom, and whose depth this method can't give. Such a carrier can still be a small polaron that one atom shares with its neighbours. By r²SCAN or r²SCAN+rVV10, with the self-interaction taken out, most that we examined had over two thirds of their orbital on seven atoms. It isn't known whether the defect can turn negative.", "At a charge of +1, it has 1 Y at 2.44 Å, 3 La at 2.51 to 2.62 Å and 2 O at 2.91 to 2.95 Å, where O had 1 Y at 2.33 Å, 3 La at 2.41 to 2.46 Å and 2 O at 2.97 Å.", "These energies put the crystal 23 meV per atom above its competing phases of other formulas, which is within the functional's error, so it is taken as level with them, which narrows the chemical potentials' range or fixes them.", "Much of the conduction-band bottom lies on La, whose 4f levels r²SCAN misplaces, so the defect's levels are less sure than usual. At a charge of −1 the extra electrons spread widely from each of the search's usual starting structures that settled in PBEsol, whose conduction band lies too low. So four distorted starting structures were relaxed again at a k-point where that band lies 0.46 eV higher. The lowest structure that kept those electrons localised gave no such state back at the usual k-point, with its atoms held. A DX centre isn't ruled out.", "These further numbers aren't settled. A state at a charge of 0 isn't counted, since a carrier might trap itself more deeply. If it is counted, then by r²SCAN's own states, at +1, 0 and −1, (+1/0) lies 0.37 eV below the conduction-band bottom. At a charge of 0 the search for a trapped electron found one that is bound by 0.53 eV, but only 17% of it lies on its leading atom. The distortion that traps the electron costs 0.90 eV, so that its light would peak at 3.10 eV.", "These numbers aren't settled, and are only for information. With the Fermi level at the valence-band top, the formation energy came out at 0.72 eV or less at a charge of 0. A bound isn't a run's energy, but that of the next charge with a weakly bound carrier added.", "F₂ and O₂ are taken as no richer than at 1000 K and 1 bar, and all else is at 0 K. With the Fermi level less than 3.77 eV above the valence-band top its energy is below zero, so it would form until it had pushed the Fermi level back.", "Only the nearest neighbours are listed, so longer bonds may be left out. HSE06 often makes so wide a gap too narrow, by a few tenths of an eV or, in the widest, by over 2 eV, so levels may lie further from one edge or both than is given, and one just inside the true gap may be missed. The edges' error also passes into the formation energies of charged states, and of those with a shallow or localised carrier.", "The remaining notes are on the crystal's structure and ground state.", "Another structure of this formula, one built by analogy in space group R-3, lies 20 meV per atom below the crystal."]}, "run_times": {"this_property": ["Our DFT code, r²SCAN single point (40 atoms, 3×3×3 k-mesh): 16 s on 4 vCPUs (AMD EPYC).", "Our DFT code, HSE06 single point with band energies (40 atoms, 2×2×2 k-mesh, bands at 1 k-point): 2.9 min on 16 vCPUs (AMD EPYC).", "Our DFT code, r²SCAN single point with band energies (40 atoms, 3×3×3 k-mesh, bands at 4 k-points): 8 s on 16 vCPUs (AMD EPYC).", "Our DFT code, r²SCAN DFPT Γ-point phonons, permittivity and Born charges with their ground state (40 atoms, 3×3×3 k-mesh, further k-points of its own for the field's response): 2.1 min on 16 vCPUs (AMD EPYC).", "pydefect, finite-size charge corrections, 24 runs: 2 to 4 s each on 4 vCPUs, summing to 69 s.", "Its runs, timed or not, include those on the perfect crystal, and any on an element, but not those behind its hull of competing phases."]}}